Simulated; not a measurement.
{"formula": "CuCl", "space_group": "F-43m", "property": "relaxed structure and ground state", "method": {"name": "PBEsol", "program": "dft", "in_general": "The crystal is relaxed with density functional theory in a plane-wave PAW code, using PBEsol, a GGA functional, with spin. DFT starts from a learned potential's guess (PET-MAD or PET-OMat) where that lies near the starting structure, and from the starting structure too where the guess goes far. A few collinear magnetic orders are tried wherever a moment survives, and the relaxation keeps the starting symmetry unless such an order lowers it. All this is at 0 K, for perfectly ordered crystals, without zero-point energy, spin–orbit coupling, a Hubbard U or long-range dispersion forces."}, "values": {"volume_Å3_per_atom": 18.5, "density_g_per_cm3": 4.44, "formation_energy_eV_per_atom": -0.415, "band_gap_eV": 0.56, "least_direct_gap_eV": 0.56, "magnetic_order": "none"}, "structure": {"cell": {"a": 5.29}, "sites": [["Cu", "4a", 0, 0, 0], ["Cl", "4c", 0.25, 0.25, 0.25]], "relaxed_in": "PBEsol", "starting_structure": "a measured one from the Crystallography Open Database", "before_relaxation": {"space_group": "F-43m", "cell": {"a": 5.42}, "sites": [["Cu", "4a", 0, 0, 0], ["Cl", "4c", 0.25, 0.25, 0.25]]}}, "measured": ["Measured at an unlisted temperature: a = 5.420 Å (Hull and Keen, Physical Review B, 1994; COD 9013925). The relaxed volume is 7.0% smaller."], "notes_on_the_results": {"notes": ["Relaxed CuCl: space group F-43m, 2 atoms in the primitive cell, 18.50 Å³ per atom, 4.44 g/cm³", "Neighbours: Cu has 4 Cl at 2.29 Å [CuCl₄ tetrahedron]. Cl has 4 Cu at 2.29 Å. The shortest Cu–Cu distance is 3.74 Å.", "Formation energy: −0.415 eV per atom, from fcc Cu (space group Fm-3m) and Cl₂ molecules.", "Magnetism: no moments. No lower state came from starting with parallel or opposed spins.", "Band gap (PBEsol): 0.56 eV, direct, at Γ."]}, "run_times": {"this_calculation": ["PBEsol single point, 6 runs: from 1 s (2 atoms, 6×6×6 k-mesh, spin-polarised) to 4 s (4 atoms, 256 k-points, spin-polarised, light settings) on 4 vCPUs, summing to 11 s.", "PBEsol relaxation (2 atoms, 8×8×8 k-mesh, 5 steps): 3 s on 4 vCPUs (Intel Xeon).", "PBEsol single point with band energies, 2 runs (2 atoms, 9×9×9 k-mesh): 1 s (bands at 2 k-points) and 2 s (bands at 108 k-points) on 4 vCPUs (Intel Xeon).", "Together these used 68 vCPU-seconds."]}}